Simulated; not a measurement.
{"formula": "Cu2InAlTe4", "space_group": "I-42m", "property": "lattice thermal conductivity", "of": {"temperature_K": 300}, "method": {"name": "the phonons' Boltzmann equation with three-phonon, four-phonon and isotope scattering, and wave-like tunnelling between branches, on forces from r²SCAN+rVV10", "program": "The DFT code, phono3py 4.13 and FourPhonon 1.3, with our own scripts for the force constants", "known_error": "In our test of r²SCAN near 300 K on 44 crystals that are bonded in three dimensions, it lay typically 13% above single crystals' measured values and 50% above polycrystals', and one in ten was off by a factor of 2."}, "notes": ["In and Al are ordered here on sites with like surroundings, over which a real sample may mix them at random. The conductivity is the ordered model's. Scattering by disorder is left out, so the disordered alloy's may be several times lower, above all where it mixes unlike masses.", "The conductivity is a mean over directions, for the perfect lattice as it is at 0 K, whether or not that survives to this temperature.", "The force constants were fitted to the forces in 140 randomly displaced supercells, with Born charges found by perturbation theory with r²SCAN.", "The strongest bonds set the cubic forces' share, which says little of a loosely held atom.", "The carriers' medians are weighted by the heat that each mode carries, and that of the free path needn't be the product of the other two. These medians follow whichever modes still carry the heat, so more scattering can raise them.", "Branches are counted from the lowest at each wavevector.", "The phonons' mesh has 1,210 wavevectors, and a listed mode's share of the heat is that of all its equivalent wavevectors together. The modes nearest Γ also stand for the longer waves that the mesh misses, so their shares, and those of the lowest frequencies, depend on the mesh. The four-phonon rates are sampled at random, so the lifetime and share of a mode that is scattered mostly that way can be far off.", "Tunnelling between branches is in the conductivity, and is left out of the shares of the heat and of the medians.", "The grains' walls are taken to scatter every phonon. The values by axis within one grain have the bulk crystal's tunnelling.", "Wavevectors q are in the reciprocal axes of the conventional cell.", "The values leave out spin–orbit coupling.", "The remaining notes are on the crystal's structure and ground state.", "r²SCAN+rVV10 puts Cu's and Ag's filled d levels too high, so such a compound's gap is typically 0.6 to 1.1 eV too narrow, and can close.", "With spin–orbit coupling a gap in r²SCAN+rVV10 is usually too narrow, so it needn't be nearer the real one than the gap without."], "caution": "Some of these results are doubtful; see the notes after them.", "values": {"conductivity_W_per_m_K": 8.9, "conductivity_by_axis_W_per_m_K": {"a": 9.6, "b": 9.6, "c": 7.6}, "isotopically_pure_conductivity_W_per_m_K": 9.1, "conductivity_in_100_nm_grains_W_per_m_K": 3.6, "conductivity_by_axis_within_one_100_nm_grain_W_per_m_K": {"a": 4.0, "b": 4.0, "c": 2.8}, "frequency_below_which_heat_is_carried_in_100_nm_grains_cm-1": {"50%": 43, "90%": 94}, "percent_of_heat_by_the_lowest_three_branches_in_100_nm_grains": 59, "lattice_thermal_diffusivity_mm2_per_s": 6.4, "isochoric_heat_capacity_MJ_per_m3_K": 1.39, "heat_carriers": {"median_free_path_nm": 190, "median_speed_km_per_s": 1.9, "median_lifetime_ps": 93, "percent_of_heat_capacity_that_carries_half_the_heat": 0.72}, "frequency_below_which_heat_is_carried_cm-1": {"50%": 29, "90%": 68}, "percent_of_heat_by_frequency_cm-1": {"0 to 20": 29, "20 to 30": 23, "30 to 40": 19, "40 to 50": 11, "50 to 60": 4, "60 to 70": 5, "70 to 80": 2, "80 to 90": 2, "90 to 100": 2, "over 100": 4}, "percent_of_heat_by_branch": {"1": 32, "2": 28, "3": 21, "4": 2, "5": 2, "6": 3, "7 to 24": 11}, "modes_that_carry_the_most_heat": [{"branch": 1, "at": "q = (1/11, 0, 0)", "equivalent_wavevectors": 4, "frequency_cm-1": 11, "speed_km_per_s": 2.3, "lifetime_ps": 730, "percent_of_heat": 4.6}, {"branch": 2, "at": "q = (1/11, 0, 0)", "equivalent_wavevectors": 4, "frequency_cm-1": 12, "speed_km_per_s": 2.3, "lifetime_ps": 700, "percent_of_heat": 4.4}, {"branch": 3, "at": "q = (1/11, 0, 1/5)", "equivalent_wavevectors": 8, "frequency_cm-1": 29, "speed_km_per_s": 3.8, "lifetime_ps": 130, "percent_of_heat": 4.1}, {"branch": 3, "at": "q = (1/11, 0, 0)", "equivalent_wavevectors": 4, "frequency_cm-1": 18, "speed_km_per_s": 3.6, "lifetime_ps": 260, "percent_of_heat": 4.0}, {"branch": 1, "at": "q = (1/11, 0, 1/5)", "equivalent_wavevectors": 8, "frequency_cm-1": 12, "speed_km_per_s": 1.6, "lifetime_ps": 510, "percent_of_heat": 2.8}, {"branch": 3, "at": "q = (1/11, 1/11, 0)", "equivalent_wavevectors": 4, "frequency_cm-1": 28, "speed_km_per_s": 3.9, "lifetime_ps": 140, "percent_of_heat": 2.2}, {"branch": 2, "at": "q = (1/11, 0, 1/5)", "equivalent_wavevectors": 8, "frequency_cm-1": 18, "speed_km_per_s": 2.3, "lifetime_ps": 190, "percent_of_heat": 2.2}, {"branch": 3, "at": "q = (0, 0, 1/5)", "equivalent_wavevectors": 2, "frequency_cm-1": 20, "speed_km_per_s": 3.6, "lifetime_ps": 240, "percent_of_heat": 2.1}], "heat_capacity_weighted_anharmonic_linewidth_percent_of_frequency": 1.2, "cubic_forces_at_classical_thermal_displacements_percent_of_harmonic": 21, "four_phonon_percent_of_heat_carrying_phonons_scattering": 17, "tunnelling_percent_of_conductivity": 1}, "structure": {"cell": {"a": 6.1, "c": 12.197}, "sites": [["Cu", "4d", 0, 0.5, 0.25], ["In", "2a", 0, 0, 0], ["Al", "2b", 0, 0, 0.5], ["Te", "8i", 0.2372, 0.2372, 0.3638]], "relaxed_in": "r²SCAN+rVV10", "starting_structure": "a calculated one from the Alexandria database"}, "ground_state": {"method": "r²SCAN+rVV10", "program": "dft", "energy_above_hull_meV_per_atom": 3, "magnetic_order": "none"}, "notes_on_the_results": {"notes": ["The conductivity would be 23% higher without four-phonon scattering, and 1% lower in the relaxation-time approximation.", "Our own correction for the longest sound waves, which phono3py's mesh samples poorly, gives 14% of the conductivity.", "By the fitted force constants, the lowest optical mode at Γ is 50 cm⁻¹, moving the atoms mostly perpendicular to c, with 52% of its kinetic energy on Te, 25% on In and 21% on Cu; and the lowest mode of the waves that double the cell, at q = (1/2, 1/2, 0), is 35 cm⁻¹, moving the atoms mostly perpendicular to c, with 62% of its kinetic energy on Te and 38% on Cu. Under 40 cm⁻¹ the fit can be off by tens of cm⁻¹, and can hide a weak instability.", "A separate calculation of its harmonic spectrum, by frozen waves, found no imaginary mode at its own wavevectors."]}, "run_times": {"this_property": ["Drawing of randomly displaced supercells: 1 s on 4 vCPUs (AMD EPYC).", "r²SCAN+rVV10 single point, 128 runs: from 7 s (24 atoms, 12 k-points) to 36 s (40 atoms, 16 k-points) on 16 vCPUs (AMD EPYC), summing to 30 min.", "r²SCAN+rVV10 single point, 16 runs (24 atoms, 9 k-points): 20 to 24 s each on 4 vCPUs (AMD EPYC), summing to 5.9 min.", "r²SCAN DFPT permittivity and Born charges with their ground state (8 atoms, 200 k-points, further k-points of its own for the field's response): 61 s on 16 vCPUs (AMD EPYC).", "phono3py and FourPhonon, phonon Boltzmann transport with three-phonon scattering and randomly sampled four-phonon processes, after a fit of force constants to given forces (8 atoms, 1,210 three-phonon q-points): 2.6 min on 16 vCPUs (Intel Xeon).", "Together these used 9.4 vCPU-hours."]}}